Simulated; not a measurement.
{"title": "Ag dissolved in Au", "series": ["Ag in elemental metals, on the host's site", "Guests in Au, on the host's site"], "method": "Plane-wave PAW DFT in our DFT code, in a neutral periodic cell of the ideal crystal, of fixed size, at 0 K, with no zero-point energy or spin–orbit coupling. The learned potential PET-MAD-S 1.6 proposed starting structures, and gives none of the values. r²SCAN relaxed them with quicker settings: a 2×2×2 k-mesh, a smearing of 0.2 eV, coarser grids, larger cores for a host's late metals, and plane waves that fade out around 390 eV. r²SCAN's energies are single points at those structures, on a 6×6×6 mesh (interpolated from a coarser one) with that cutoff at 450 eV and a search for lower electronic and magnetic states, and are extrapolated from a smearing of 0.1 eV to none. PBEsol, RPBE and optB86b-vdW gave single points on the coarse mesh, with spin only where r²SCAN has moments and with those structures stretched to each one's own lattice, and take r²SCAN's correction for the mesh.", "definitions": "A solution energy is that of putting one guest atom in the crystal, and is positive where that costs energy. The guest comes from face-centred cubic Ag. A removed host atom joins the host. A relaxation volume is by how much the defect would swell a free crystal, from the cell's pressure. The strain energy is roughly what that swelling would take off the solution energy, and hasn't been taken off. A route's highest saddle includes the making of any vacancy, and so is its activation energy in equilibrium, along its easiest direction. Routes and sites that aren't listed aren't compared, and may be lower.", "known_errors": "These solution energies haven't been checked against measurements. In metals, solutes' activation energies by vacancies were on average 6% off the measured ones, and their differences 74%. That misses our mark for the differences. In tests, a final mesh 1.6 times as dense moved 9 solution energies by 0.03 eV on average (0.9% of their size, and 0.06 eV at most). Cells of twice the size moved 15 solution energies by 0.05 eV on average (1.4% of their size, and 0.19 eV at most). VASP in our DFT code's place moved 9 solution energies by 0.01 eV on average (0.3% of their size, and 0.03 eV at most).", "host": {"name": "Au", "structure": "face-centred cubic", "space_group": "Fm-3m (225)", "r²SCAN lattice constants, Å": [4.125, 4.125, 4.125], "r²SCAN bulk modulus, GPa": 154, "supercell": "108 sites, at least 12.37 Å from their images"}, "sites": {"on the Au site": {"solution energy, eV": {"r²SCAN": -0.23, "PBEsol": -0.17, "RPBE": -0.17, "optB86b-vdW": -0.18}, "agreement": "r²SCAN, PBEsol, RPBE and optB86b-vdW put it from -0.23 to -0.17 eV, a spread of 26% of r²SCAN's value.", "in r²SCAN": {"guest's nearest atoms' distances, Å": {"Au": [2.91, 2.91, 2.91, 2.91, 2.91, 2.91, 2.91, 2.91, 2.91, 2.91, 2.91, 2.91]}, "guest's Bader charge, e": 0.3, "guest's Bader volume, Å³": 15.1, "guest's moment, μB": 0.0, "relaxation volume, Å³": -0.3, "those distances in the perfect crystal, Å": {"Au": [2.92, 2.92, 2.92, 2.92, 2.92, 2.92, 2.92, 2.92, 2.92, 2.92, 2.92, 2.92]}, "guest's distance from the site, Å": 0.0, "largest move of a host atom, Å": 0.01, "strain energy of the fixed cell, eV": 0.0, "atoms around the guest (x y z from it, Å)": "Au -2.06 2.06 0.00; Au -2.06 0.00 -2.06; Au -2.06 -2.06 0.00; Au 2.06 0.00 -2.06; Au -2.06 0.00 2.06; Au 2.06 0.00 2.06; Au 0.00 -2.06 2.06; Au 0.00 -2.06 -2.06; Au 2.06 -2.06 0.00; Au 2.06 2.06 0.00; Au 0.00 2.06 -2.06; Au 0.00 2.06 2.06"}}}, "compared": {"each route's highest saddle over the guest on its lowest site, eV": {"by vacancies": {"r²SCAN": 0.98, "PBEsol": 1.35, "RPBE": 0.79, "optB86b-vdW": 1.21}}}, "run_times": ["r²SCAN relaxation of the perfect supercell, in our DFT code (108 atoms): 112 s on 16 vCPUs (AMD EPYC).", "r²SCAN single points at the full cutoff, on the fine mesh with a search for lower electronic states, and on the coarse mesh, in our DFT code, 2 runs (108 atoms): 39 to 40 s each on one H100.", "single points in PBEsol, RPBE, optB86b-vdW, in our DFT code, 2 runs (108 atoms): 11 to 16 s each on one H100.", "relaxations of a reference crystal or molecule in each functional, in our DFT code, 4 runs (1 atoms): 12 to 16 s each on 8 vCPUs (AMD EPYC, Intel Xeon).", "a search for single sites' forms with the learned potential PET-MAD-S 1.6, which only proposes structures (108 atoms): 100 s on 4 vCPUs (Intel Xeon).", "r²SCAN relaxations of one site, in our DFT code (108 atoms): 153 s on 8 vCPUs (Intel Xeon)."]}